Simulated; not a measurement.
{"formula": "BeBrF", "space_group": "P2_1/c", "property": "one free layer's structure and bands, and the energy to peel it off the crystal", "method": {"name": "r²SCAN+rVV10, with HSE06 for the gap that is marked so", "program": "dft", "known_error": "In our tests its exfoliation energies lay within the wide scatter of measurements for three crystals and 35% under the one measurement for a fourth, the gaps of 11 monolayers were on average a fifth narrower than tunnelling spectra give on a substrate (which itself narrows them), and the ionisation energies of three dichalcogenides were within 0.15 eV of the usual values on a substrate, so that with the narrow gaps their affinities came out 0.4 to 0.6 eV too large, while wide-gap BN's ionisation energy was 1.5 eV too small. Those tests were all without HSE06."}, "notes": ["X lies along the layer's a, and Y along its b.", "The layer's values leave out spin–orbit coupling.", "The shortest contact between the crystal's layers is Br–Br.", "The layer was relaxed with about 14 Å of vacuum between its images, keeping its symmetry, and wasn't tested for distortions or unstable vibrations. Its cell is converged to about 0.3% by its stress, with any steps made between relaxations in fixed cells.", "The space group and the ground state are the bulk crystal's, as are the sizes of the errors in the later notes, though their warnings about the method hold for the layer too.", "The remaining notes are on the crystal's structure and ground state.", "The gap of a halide in r²SCAN+rVV10 is typically 25 to 35% too narrow, by our tests."], "caution": "Some of these results are doubtful; see the notes after them.", "values": {"exfoliation_energy_meV_per_Å2": 8.6, "exfoliation_energy_meV_per_atom": 24, "exfoliation_energy_without_relaxing_the_layer_meV_per_Å2": 10.6, "layer_band_gap_eV": 6.66, "layer_gap_is_direct": null, "layer_least_direct_gap_eV": 6.74, "layer_least_direct_gap_at": "Γ", "layer_band_gap_hse06_eV": 7.18, "layer_ionisation_energy_eV": 7.98, "layer_electron_affinity_eV": 1.32, "layer_magnetic_order": "none", "layer_thickness_between_outermost_nuclei_Å": 4.35, "layer_strain_when_freed_percent": {"least": -2.3, "greatest": 0.0}, "layer_spacing_in_the_crystal_Å": 6.9, "shortest_contact_between_layers_Å": 3.88}, "structure": {"free_layer": {"layer_group_in_its_standard_setting": "p2_1/b11", "cell": {"a": 4.713, "b": 6.822, "gamma": 90.0}, "columns": ["element", "x", "y", "height_Å"], "atoms": [["Be", 0.2063, 0.7452, -0.882], ["Be", 0.2937, 0.2452, -0.882], ["Be", 0.7063, 0.7548, 0.882], ["Be", 0.7937, 0.2548, 0.882], ["Br", 0.1456, 0.4861, -2.174], ["Br", 0.3544, 0.9861, -2.174], ["Br", 0.6456, 0.0139, 2.174], ["Br", 0.8544, 0.5139, 2.174], ["F", 0.5762, 0.3005, -0.217], ["F", 0.9238, 0.8005, -0.217], ["F", 0.0762, 0.1995, 0.217], ["F", 0.4238, 0.6995, 0.217]], "relaxed_in": "r²SCAN+rVV10"}, "bulk_crystal": {"cell": {"a": 7.114, "b": 4.713, "c": 6.98, "beta": 103.96}, "sites": [["Be", "4e", 0.1241, 0.1687, 0.2812], ["Br", "4e", 0.3108, 0.2573, 0.0781], ["F", "4e", 0.0568, 0.6421, 0.7604]], "relaxed_in": "r²SCAN+rVV10", "starting_structure": "a calculated one from the Alexandria database"}}, "ground_state": {"method": "r²SCAN+rVV10", "program": "dft", "energy_above_hull_meV_per_atom": 14, "magnetic_order": "none"}, "notes_on_the_results": {"notes": ["The layer's gap comes out indirect, with its valence top at a point 0.7 of the way from Γ to Y and its conduction bottom at Γ, but by under 0.1 eV, too little for the method to settle.", "In HSE06, by the DFT code, at the same positions and without spin–orbit coupling, the layer's gap is 7.18 eV, direct or nearly so. The crystal's gap in HSE06 is 6.86 eV.", "The lowest empty level lies so near the vacuum's that it may be a diffuse state, which spreads out from the layer's faces. Its depth, and so the gap and the affinity, can depend much on the functional."]}, "run_times": {"this_property": ["r²SCAN+rVV10 single point, 6 runs (12 atoms): from 13 s (80 k-points) to 26 s (20 k-points, cell with vacuum) on 4 vCPUs (Intel Xeon), summing to 1.8 min.", "r²SCAN+rVV10 single point (12 atoms, 80 k-points): 7 s on 16 vCPUs (Intel Xeon).", "r²SCAN+rVV10 relaxation in a fixed cell, 5 runs (12 atoms, 20 k-points, cell with vacuum): from 7 s (3 steps) to 18 s (9 steps) on 16 vCPUs (Intel Xeon), summing to 54 s.", "r²SCAN+rVV10 single point with band energies, 2 runs (12 atoms, 20 k-points, cell with vacuum): 12 s (bands at 31 k-points) and 20 s (bands at 45 k-points) on 16 vCPUs (Intel Xeon).", "HSE06 single point with band energies, 2 runs (12 atoms): 9 s (24 k-points, bands at 1 k-point) and 17 s (12 k-points, bands at 2 k-points, cell with vacuum) on 16 vCPUs (Intel Xeon).", "Together these used 39 vCPU-minutes."]}}